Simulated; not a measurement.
{"formula": "Sc3Ni2Cu2", "space_group": "C2/m", "property": "relaxed structure and formation energy", "method": {"name": "r²SCAN", "program": "dft", "known_error": "On alloys and other crystals with few anions or none in our tests, it missed measured formation enthalpies by 0.05 eV per atom and volumes by 1.5% on average. Its competing phases and elements may have used any of our builds. Put on one zero, their energies agreed within 0.13 meV per atom in nine of ten, but about one magnetic run in fifty ended in another state."}, "notes": ["A learned potential took the relaxation's first steps, and DFT finished it. No distortion of lower symmetry was looked for, except any that an order of spins or orbitals brings, so the crystal may be unstable against one.", "The hull is built from a list of measured and predicted phases of these elements, in the same method. Most of those were relaxed by a learned potential and then loosely by DFT, which in a few left the potential's cell as it was.", "In our tests the cohesive energies of 22 transition metals missed by 0.4 eV per atom on average, and a compound carries its elements' errors in proportion.", "The states at the Fermi level are averaged over about 0.1 eV.", "A label such as Sc1 counts that element's sites, in the structure's order.", "The formation energy is relative to hcp Sc (ferromagnetic in r²SCAN, unlike the real metal; the moments lower that metal by about 40 meV per Sc atom), ferromagnetic fcc Ni and fcc Cu.", "Our list of phases has no other structure of this formula, so none was compared."], "structure": {"cell": {"a": 9.107, "b": 3.706, "c": 6.605, "beta": 94.66}, "sites": [["Sc", "2a", 0, 0, 0], ["Sc", "4i", 0.3663, 0, 0.6365], ["Ni", "4i", 0.0825, 0, 0.6457], ["Cu", "4i", 0.3038, 0, 0.13]], "relaxed_in": "r²SCAN", "before_relaxation": {"source": "a calculated one from the Alexandria database", "space_group": "C2/m", "cell": {"a": 9.219, "b": 3.684, "c": 6.719, "beta": 94.22}, "sites": [["Sc", "2a", 0, 0, 0], ["Sc", "4i", 0.3663, 0, 0.6358], ["Ni", "4i", 0.0829, 0, 0.6458], ["Cu", "4i", 0.3021, 0, 0.1296]]}}, "values": {"formation_energy_eV_per_atom": -0.266, "energy_above_hull_meV_per_atom": 106, "cohesive_energy_eV_per_atom": 4.43, "band_gap_eV": 0.0, "states_at_fermi_level_per_eV_per_atom": 0.58, "unenhanced_sommerfeld_coefficient_mJ_per_K2_per_mol_of_atoms": 1.36, "density_g_per_cm3": 5.67, "volume_Å3_per_atom": 15.87, "magnetic_order": "none", "dimensions_of_bonding": 3, "is_polar": false, "nearest_neighbours_Å": {"Ni–Ni": 2.34, "Sc–Ni": 2.52, "Ni–Cu": 2.54}, "neighbours": {"Sc1": "2 Ni at 2.52 Å, 6 Cu (4 at 2.76 and 2 at 2.83 Å) and 4 Sc at 3.19 Å [distorted cuboctahedron]", "Sc2": "5 Ni (1 at 2.59 and 4 at 2.70 Å), 5 Cu (2 at 2.93, 1 at 3.26 and 2 at 3.35 Å) and 5 Sc (1 at 3.15, 2 at 3.19 and 2 at 3.25 Å)", "Ni": "1 Ni at 2.34 Å, 6 Sc (1 at 2.52, 1 at 2.59 and 4 at 2.70 Å) and 2 Cu at 2.54 Å", "Cu": "2 Ni at 2.54 Å, 2 Cu at 2.66 Å and 8 Sc at 2.76 to 3.35 Å"}, "lowest_mixture_of_other_formulas": [{"formula": "ScNi", "space_group": "Pm-3m", "share_of_atoms": 0.571, "formation_energy_eV_per_atom": -0.466, "structure_is_from": "the Materials Project"}, {"formula": "ScCu2", "space_group": "I4/mmm", "share_of_atoms": 0.429, "formation_energy_eV_per_atom": -0.245, "structure_is_from": "the Materials Project"}], "energy_above_that_mixture_meV_per_atom": 106}, "notes_on_the_results": {"notes": ["No lower state came from starting with parallel or opposed spins."]}, "run_times": {"relaxation_and_ground_state": ["The learned potential PET-OMat, first guess at the structure, which DFT may not use (7 atoms): 9 s on 4 vCPUs (AMD EPYC).", "r²SCAN single point, 8 runs (7 atoms): from 11 s (288 k-points, light settings) to 58 s (288 k-points, spin-polarised, light settings) on 4 vCPUs (Intel Xeon), summing to 3.5 min.", "r²SCAN single point, 4 runs: from 10 s (7 atoms, 810 k-points) to 28 s (14 atoms, 144 k-points, spin-polarised, light settings) on 16 vCPUs (Intel Xeon), summing to 71 s.", "r²SCAN relaxation (7 atoms, 384 k-points, 8 steps): 27 s on 16 vCPUs (Intel Xeon).", "r²SCAN single point with band energies (7 atoms, 432 k-points, bands at 533 k-points): 16 s on 16 vCPUs (Intel Xeon).", "Together these used 45 vCPU-minutes."]}}